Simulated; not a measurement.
{"formula": "Li4AlIrO6", "space_group": "C2", "property": "Bader charges", "method": {"name": "r²SCAN, with Bader's analysis of the density", "program": "our DFT code", "known_error": "In our tests on over 100 crystals, our DFT code's and VASP's mean charges of an element differed by 0.01 e in the median, and by about 0.3 e at most, in perchlorates, where our DFT code's match a calculation with all the electrons."}, "notes": ["A Bader charge is not an oxidation state: in a salt it's usually smaller, and in an alloy it also counts how the atoms share the space.", "Our own script averages the atoms' charges, and gives any maximum of the density on a bond between two like atoms of a non-metal or metalloid to those atoms.", "Electrons between the atoms, as in an electride, count as an atom's unless the density has a maximum there.", "The values leave out spin–orbit coupling.", "The remaining notes are on the crystal's structure and ground state.", "Without a U, r²SCAN can turn an insulating oxide or halide with moments into a metal.", "The magnetic orders were compared without spin–orbit coupling, which is strong on Ir, and can change which is lowest.", "r²SCAN can give a metal moments that are too large, or that the real one lacks, and can choose the wrong order."], "caution": "The crystal's structure or ground state is in some doubt; see the notes after the results.", "values": {"mean_charges_e": {"Li": 0.9, "Al": 2.58, "Ir": 1.96, "O": -1.36}, "mean_basin_volumes_Å3": {"Li": 2.9, "Al": 3.1, "Ir": 11.2, "O": 12.9}}, "structure": {"cell": {"a": 5.012, "b": 8.692, "c": 5.037, "beta": 109.6}, "sites": [["Li", "2a", 0, 0, 0], ["Li", "2a", 0, 0.321, 0], ["Li", "2a", 0, 0.6581, 0], ["Li", "2b", 0, 0.1586, 0.5], ["Al", "2b", 0, 0.4932, 0.5], ["Ir", "2b", 0, 0.8262, 0.5], ["O", "4c", 0.221, 0.6544, 0.7291], ["O", "4c", 0.2385, 0.4847, 0.275], ["O", "4c", 0.2473, 0.3394, 0.7246]], "relaxed_in": "r²SCAN", "starting_structure": "a calculated one from the Open Quantum Materials Database"}, "ground_state": {"method": "r²SCAN", "program": "our DFT code", "energy_above_hull_meV_per_atom": 18, "magnetic_order": "ferromagnetic", "kind_of_order_is_decided_in_this_method": false}, "notes_on_the_results": {"notes": ["The remaining notes are on the crystal's structure and ground state.", "The magnetic order is undecided, since the lowest states are too close to rank with confidence.", "Spin–orbit coupling takes the ground state's density of states at the Fermi level from 0.11 to 0.17 per eV per atom.", "By the formula's charges, its Ir has four 5d electrons, and in an octahedron spin–orbit coupling usually leaves such an ion with no moment (J = 0). So the real crystal may well have no moments on Ir, and no order of them. In our tests K₂OsBr₆ and Ba₂YIrO₆ kept their moments even with the coupling, though both are really non-magnetic (Warzanowski et al., doi:10.1103/PhysRevB.108.125120, 2023; and Hammerath et al., arXiv:1707.06027, 2017)."]}, "run_times": {"this_property": ["Our DFT code, r²SCAN single point with Bader charges (12 atoms, 10×10×10 k-mesh, spin-polarised): 1.8 min on 16 vCPUs (Intel Xeon)."]}}